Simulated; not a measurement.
{"formula": "Cu2S", "space_group": "Imm2", "property": "orbital make-up of the electronic states", "method": {"name": "r²SCAN, with Löwdin's projections of the states", "program": "our DFT code", "known_error": "In our tests on 61 crystals, our DFT code and VASP agreed within 0.05 eV on a centre and 1 point on a share nine times in ten, but another choice of orbitals often changes a share by 10 to 60% of itself, and typically moves a centre by 0.1 eV, or by 0.3 for an early metal's d and 0.7 for a metal's p."}, "notes": ["Our DFT code projects the states on free atoms' orbitals, made orthogonal by Löwdin's method, and our own script averages over energy, so counts and shares are approximate.", "A shell's centre is the mean energy of the middle 80% of its filled states, over all its element's atoms, and its marks are the means around their 10% and 90% points. Its count includes its share of the bonds, so a formally empty shell has one too.", "Energies are from the Fermi level, and states are counted down to −12 eV, or −17 for S 3p. A shell may have gaps between its marks, so its centre is a mean and needn't be a level. Weight in a distant band can pull a mark far out, and the centre too.", "Densities of states are of both spins, and are converged to about 5%, except beside narrow peaks and in dips. Those at the Fermi level are averaged over about 0.1 eV, so beside a steep edge they take in its tail.", "The rest of the states lies in shells that aren't named, such as most elements' outer s, or in no orbital, as between the atoms. Most metals' empty p shells aren't projected on, so their neighbours' counts and shares take in part of that weight.", "The remaining notes are on the crystal's structure and ground state.", "r²SCAN puts Cu's and Ag's filled d levels too high, so such a compound's gap is typically 0.6 to 1.1 eV too narrow, and can close."], "caution": "The crystal's structure or ground state is in some doubt; see the notes after the results.", "values": {"filled_shells": {"Cu 3d": {"electrons_per_atom": 9.8, "centre_eV": -3.31, "lower_mark_eV": -4.9, "upper_mark_eV": -2.1}, "S 3p": {"electrons_per_atom": 5.0, "centre_eV": -5.74, "lower_mark_eV": -7.8, "upper_mark_eV": -1.7}}, "states_at_the_fermi_level_per_eV_per_atom": 0.005, "mean_states_per_eV_per_atom_in_ranges_from_the_fermi_level": {"−1.5 to 0 eV": 0.21, "−0.3 to 0 eV": 0.012, "0 to 0.3 eV": 0.008, "0 to 1.5 eV": 0.16}, "shares_at_the_fermi_level_percent": {"S 3p": 38, "Cu 3d": 36, "the rest": 26}, "states_at_the_fermi_level_per_eV_per_atom_of_its_element": {"Cu 3d": 0.003, "S 3p": 0.006}}, "structure": {"cell": {"a": 3.683, "b": 6.082, "c": 4.063}, "sites": [["Cu", "4d", 0, 0.2927, 0], ["S", "2a", 0, 0, 0.3259]], "relaxed_in": "r²SCAN", "starting_structure": "a calculated one from the Materials Project"}, "ground_state": {"method": "r²SCAN", "program": "our DFT code", "energy_above_hull_meV_per_atom": 66, "magnetic_order": "none"}, "notes_on_the_results": {"notes": ["Within 1.5 eV of the Fermi level the density of states, per eV and atom and averaged over about 0.1 eV, is highest (0.94) at the lower end of that range. Within 1.5 eV of the Fermi level it is lowest (0.004) at +0.05 eV.", "The remaining notes are on the crystal's structure and ground state.", "Another structure of this formula, one from the Materials Project in space group P2_1/c, lies 47 meV per atom below the crystal.", "Another structure of this formula, one from the Materials Project in space group P4_32_12, lies 41 meV per atom below the crystal."]}, "run_times": {"this_property": ["Our DFT code, r²SCAN single point with density of states (3 atoms, 10×10×10 k-mesh, 22×22×22 k-mesh for the density of states): 89 s on 4 vCPUs (Intel Xeon)."]}}